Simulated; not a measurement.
{"formula": "SrSiO3", "space_group": "P2_1/c", "property": "point defect", "of": {"defect": "La on Sr's site", "site": ["Sr", "4e", 0.2565, 0.5907, 0.3404]}, "method": {"name": "HSE06 supercell at one k-point, with the atoms held where r²SCAN left them after a search in PBEsol, and corrected for its size", "program": "VASP 6.6.1, with our DFT code for the band gap and the permittivities, and pydefect 0.10.1 for the correction"}, "notes": ["VASP then ran HSE06 on five of the defect's structures and on the perfect cell, with the atoms held. Those are the states that were stable in r²SCAN or might become so, with any other spin that lay lowest in PBEsol but that neither of the two could hold, and the hybrid hasn't tested any other charge. The valence-band top is the perfect cell's highest level, moved by r²SCAN's step from its k-point to the true top, and the gap of 6.5 eV is HSE06's by our DFT code.", "This La has its usual valence at a charge of +1, so at −3 the last electrons may be trapped on the host's atoms beside it. Only the nearest neighbours are listed, so longer bonds may be left out.", "The remaining notes are on the crystal's structure and ground state.", "The measured crystal that matches it was made under high pressure, and may be only metastable at normal pressure.", "A real form can lie above another if it is made at high pressure or temperature. DFT can also misrank two forms, as r²SCAN puts rutile above anatase, and hcp Co above bcc.", "The gap in r²SCAN is typically 20 to 30% too narrow, by our tests."], "caution": "Some of these results are doubtful; see the notes after them.", "structure": {"cell": {"a": 7.476, "b": 6.079, "c": 13.487, "beta": 117}, "sites": [["Sr", "4e", 0.2151, 0.0994, 0.1256], ["Sr", "4e", 0.2565, 0.5907, 0.3404], ["Si", "4e", 0.1586, 0.0881, 0.4081], ["Si", "4e", 0.4505, 0.6498, 0.1183], ["O", "4e", 0.0122, 0.6163, 0.8529], ["O", "4e", 0.0564, 0.176, 0.8997], ["O", "4e", 0.3072, 0.0898, 0.3441], ["O", "4e", 0.318, 0.0596, 0.5422], ["O", "4e", 0.3979, 0.629, 0.5471], ["O", "4e", 0.4333, 0.6737, 0.2312]], "relaxed_in": "r²SCAN", "starting_structure": "a measured one from the Crystallography Open Database"}, "values": {"host_band_gap_eV": 6.51, "stable_charges": null, "transition_levels": [{"charges": "+1/-3", "above_valence_band_eV": null, "below_conduction_band_eV": null}]}, "ground_state": {"method": "r²SCAN", "program": "our DFT code", "energy_above_hull_meV_per_atom": 26, "magnetic_order": "none"}, "notes_on_the_results": {"notes": ["Charges from +1 to −3 were calculated, in a supercell of 80 atoms whose images lie 9.6 Å apart. There, at one mean-value k-point, away from Γ, VASP relaxed 21 defect structures with PBEsol, and then, with r²SCAN, the best at each charge that the defect held. A relaxation stops, often at its first step in the second functional, once it is predicted to gain under 4 meV more in the first or 8 meV in the second, and that gain is counted. One that runs out of steps may have up to 50 meV left. The size correction (after Kumagai and Oba) uses a static permittivity of 7.5 to 10.2 by axis. Of two sites it is on the one that is lowest at a charge of +1, by 0.01 eV in PBEsol. Its other charges were started only there, and on another site its levels may differ.", "The study in r²SCAN has these doubts. At a charge of 0 the electron settles on La, whose empty 4f levels r²SCAN puts too low, so that charge's energy and levels aren't settled. Whether a charge more negative than 0 is stable isn't known, since that turns on an energy that this method can't give. The hybrid ran only on its structures, so a level beside a charge of 0 isn't settled here either.", "As the Fermi level rises through the gap, the defect's charge seems to go from +1 to −3. (+1/−3) isn't settled: at a charge of 0, the study in r²SCAN, with self-interaction taken out, traps its electron, and the hybrid binds it less than that study does, and by under 0.6 eV if at all, on a structure from that study. Whatever that state's energy, the charges +1 and −1 cross 6.06 eV above the valence-band top and 0.45 eV below the conduction-band bottom, so the donor level is at least that deep. The charge of −3 may not be stable at all, since the state at a charge of 0 may lie lower.", "Counting from the valence-band top, the study from r²SCAN's energies, in the same gap, has (+1/0) at 4.68 eV; (0/−3) unsettled at 6.08 eV. That study's energy at a charge of 0 isn't plain r²SCAN's, whose self-interaction tends to spread a carrier. The trapped electron's energy is taken from its orbital, as calculated in the same structure without that carrier. Not all of that study's levels are settled.", "At a charge of +1, it has 6 O at 2.36 to 2.64 Å, where Sr had 6 O at 2.44 to 2.77 Å. At a charge of −3, it has 6 O at 2.35 to 2.70 Å, where Sr had 6 O at 2.44 to 2.77 Å (of which 1 O is now 3.09 Å away), and lies 0.4 Å off the site, and one O atom has moved 1.3 Å off its site.", "With self-interaction taken out, the study in r²SCAN traps an electron 1.83 eV from the conduction-band bottom, at a charge of 0. Methods can differ by half an eV or more on such a carrier, even on one structure.", "At a charge of −3 at least one starting structure didn't settle, or rearranged the whole cell, and is left out. Where La has a partly filled d or f shell, its levels are less sure, since its structures and spins come from semilocal functionals, and a hybrid too can misplace such a shell.", "These further numbers aren't settled. A state at a charge of 0 isn't counted, since a carrier is bound less than in r²SCAN with its self-interaction taken out. If it is counted, then by HSE06's own states, at +1, 0, −1, −2 and −3, (+1/−3) lies 0.74 eV below the conduction-band bottom, and the metastable (+1/0) lies 0.01 eV below the conduction-band bottom.", "HSE06 often makes so wide a gap too narrow, by a few tenths of an eV or, in the widest, by over 2 eV, so levels may lie further from one edge or both than is given, and one just inside the true gap may be missed.", "The remaining notes are on the crystal's structure and ground state.", "The crystal lies 26 meV per atom above another structure of this formula, a measured one (COD 2006166) in space group C2/c."], "on_the_method": {"known_error": "Twenty donors' levels were 0.13 eV from measured ones on average, but the eight deeper than 0.1 eV were 0.3 off and the worst 1.2."}}, "run_times": {"this_property": ["Our DFT code, r²SCAN single point (40 atoms, 18 k-points): 12 s on 4 vCPUs (AMD EPYC 9R45).", "Our DFT code, HSE06 single point with band energies (40 atoms, 12 k-points, bands at 1 k-point): 93 s on 16 vCPUs (Intel Xeon).", "Our DFT code, r²SCAN single point with band energies (40 atoms, 36 k-points, bands at 4 k-points): 27 s on 4 vCPUs (Intel Xeon 6975P-C).", "Our DFT code, r²SCAN DFPT Γ-point phonons, permittivity and Born charges with their ground state (40 atoms, 18 k-points, further k-points of its own for the field's response): 2.2 min on 16 vCPUs (AMD EPYC).", "pydefect, finite-size charge corrections, 35 runs: 2 to 3 s each on 4 vCPUs, summing to 83 s.", "Its runs, timed or not, include those on the perfect crystal, and the semilocal search for the defect's structures."]}}